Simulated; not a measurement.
{"material": "amorphous SiO₂/largely crystalline HfO₂ with an oxide layer of 75% Sr and 25% Ho", "family": "dipole layers between amorphous silica and largely crystalline hafnia", "design": {"dopant": "Sr", "codopant": "Ho", "share": 25}, "added_cations_1e14_per_cm2": {"Ho": 1.81, "Sr": 5.44}, "method": "Learned potentials made this structure. NEP89 quenched the two films, and PET-MAD relaxed them, and then, with every mass set to 25 u, melted the middle of the stack at 5000 K, held it at 3200 K for 4.5 ps, cooled it to 1400 K in 9 ps and then to 100 K, and relaxed it. r²SCAN in our DFT code at 500 eV (PAW, Γ point, dipole correction) then relaxed it for up to 12 steps, towards 0.12 eV/Å. Atoms tagged 0 stayed where the potentials put them, and those tagged 2 moved as one body. The undoped stacks' and crystalline oxides' values were calculated beforehand in our DFT code, with the same PAW files. A threshold shift is the vacuum step of a blank, which is the same stack with a layer of HfO₂, less this stack's. The learned potential is poor for open 4f shells, so it melted Y in place of Ho, and only the DFT relaxation tells the two apart. There Ho is trivalent, with its 4f electrons held in the core, so their levels are left out of the gap.", "check_against_measurements": "This method missed its check: for six elements, differences between mean shifts were 0.32 V off, where 0.25 was allowed and predicting no change gives 0.44. That supports a large change's direction, and not its size. The other quantities are unchecked. No measured shift was compared for Ho. Measured with Sr alone, in other stacks: the most negative of five caps of unknown dose (Kirsch et al., Applied Physics Letters, 2008), whose shifts were 0.25 to 0.6 V in size (Sivasubramani et al., VLSI Symposium 2007).", "limits": "There is no silicon channel, gate metal or fixed charge, and the layer was put at the interface by hand. The potentials have no explicit long-range electrostatics. PET-MAD's energies favour large dipoles more than r²SCAN's do, so it probably exaggerates differences between layers. The slab's free faces can set its gap. The melt's height is fixed by an assumed volume for each oxide, which the added thickness mostly repeats.", "note": "This is one small glass. Its step scatters from glass to glass by 0.6 to 1.2 V, depending on the layer, so only the mean of many is a prediction. A state's shares are as our DFT code divides it among the atoms, and another division would give other shares.", "caution": "Some of these results are doubtful; see the notes after them.", "zero_of_the_shifts": "The blank only adds HfO₂ to HfO₂, which should shift nothing, yet its vacuum step lies 0.26 ± 0.05 V from that of the stack with no layer, for an unknown cause. So the zero of these shifts is unsure by about that much, and those from the blank were mostly more negative than the measured ones.", "threshold_shift_of_all_cells_V": {"mean": -0.954, "standard_error": 0.081, "cells": 128, "mean_from_the_stack_with_no_layer": -0.689}, "r2SCAN": {"vacuum_step_hafnia_less_silica_eV": -1.216, "slab_gap_eV": 3.922, "highest_filled_state_shares": {"O": 0.94, "Si": 0.01, "Hf": 0.01, "Sr": 0.02, "Ho": 0.02}, "lowest_empty_state_shares": {"O": 0.39, "Si": 0.0, "Hf": 0.61, "Sr": 0.0, "Ho": 0.0}, "threshold_shift_V": -0.402, "largest_force_left_eV_per_angstrom": 0.075, "dopants": {"Ho": {"effective_coordination_number": 4.43, "oxygen_bond_angstrom": 2.196, "share_of_its_oxygens_on_Si": 0.56, "share_of_its_oxygens_on_Hf": 0.44}, "Sr": {"effective_coordination_number": 4.79, "oxygen_bond_angstrom": 2.463, "share_of_its_oxygens_on_Si": 0.48, "share_of_its_oxygens_on_Hf": 0.48}}, "Si_O_Si_bridges": 44, "oxygens_on_one_Si": 8, "O_O_bonds": 0}, "structure_from_the_learned_potentials": {"cell_angstrom": [10.5, 10.5, 29.0], "elements": "O O O O Si O Si O O O O O Si O O Si Si Si O Si Si O O O Si O Si O O Si O O O Si O O O O O Si Si O O Si O O O O O Si Si O O O O O O Si Si O Si O O O Si Si O O Si O O Si O O Hf Hf O O O O O O O O O Hf Hf O Hf O Hf Hf Hf Hf O O Hf O Hf O O O O O O O O Hf Hf O Hf Hf Hf O O O Hf O O O O O O Hf O Hf O O O O O O Hf Hf O O O Hf O O O O Hf Hf Sr O O Sr Sr O O Ho Sr Sr O O Sr O O O Ho", "tags": "10110000110111101011100100001110110111110001000101110100000011100101001011211212112221121211122221221211121222221122222121121111121221211112221211111111111111111", "positions_angstrom": [[1.891, 6.672, 10.263], [8.443, 6.073, 7.766], [5.262, 6.896, 13.02], [5.231, 8.997, 11.534], [9.724, 2.888, 8.247], [2.887, 0.908, 7.951], [4.263, 3.494, 6.919], [10.034, 6.24, 5.756], [0.672, 9.133, 10.115], [0.634, 1.126, 11.6], [4.219, 4.968, 6.252], [9.184, 6.406, 10.475], [3.552, 1.756, 9.22], [7.618, 7.87, 12.102], [3.204, 8.608, 9.896], [7.697, 0.242, 5.777], [9.868, 2.106, 11.179], [8.454, 5.959, 6.132], [6.087, 0.73, 12.051], [4.422, 5.803, 12.089], [8.543, 6.512, 11.995], [3.634, 6.554, 8.114], [2.22, 6.694, 5.95], [7.12, 2.116, 14.012], [1.938, 1.7, 6.865], [7.77, 4.581, 5.542], [6.352, 8.117, 6.036], [4.83, 7.526, 5.892], [7.324, 4.823, 9.738], [5.629, 10.363, 10.744], [8.762, 1.182, 12.094], [3.028, 2.708, 6.163], [8.915, 8.801, 8.924], [8.782, 5.416, 9.216], [8.655, 2.882, 7.059], [9.441, 1.954, 9.584], [6.257, 9.185, 14.014], [5.28, 4.447, 11.79], [2.714, 2.096, 10.55], [7.265, 1.75, 12.459], [7.491, 9.409, 8.42], [9.236, 10.458, 5.333], [0.541, 7.594, 7.85], [2.18, 1.622, 12.047], [6.641, 9.567, 5.304], [3.904, 3.24, 8.511], [10.012, 4.357, 8.882], [6.856, 9.916, 9.798], [6.643, 8.289, 7.619], [3.381, 6.988, 9.608], [6.792, 4.377, 11.218], [2.94, 0.469, 12.844], [7.672, 0.173, 7.411], [2.028, 2.859, 13.067], [0.144, 10.117, 7.618], [0.609, 8.67, 5.449], [5.844, 3.1, 6.748], [0.024, 8.908, 8.698], [0.727, 7.261, 6.25], [7.322, 1.73, 5.224], [1.869, 8.249, 10.809], [3.02, 5.652, 12.806], [4.501, 6.39, 10.564], [1.306, 0.767, 5.693], [0.179, 10.134, 5.988], [6.11, 8.277, 12.724], [0.671, 2.4, 7.666], [10.075, 3.603, 11.643], [3.73, 6.478, 6.516], [7.495, 7.1, 5.49], [4.729, 0.774, 9.767], [7.357, 3.101, 6.131], [7.624, 5.233, 12.326], [10.494, 0.164, 18.1], [7.485, 7.121, 23.348], [1.017, 3.676, 19.713], [10.212, 5.318, 20.14], [8.633, 1.872, 23.775], [9.871, 9.139, 14.505], [8.959, 3.623, 21.962], [7.565, 1.937, 19.762], [0.196, 8.913, 20.06], [3.382, 5.368, 23.773], [0.985, 3.619, 21.77], [0.946, 8.871, 23.728], [1.206, 0.304, 19.659], [9.03, 1.861, 18.261], [8.634, 8.87, 23.776], [9.092, 5.25, 18.112], [6.233, 3.624, 21.763], [4.042, 8.92, 17.864], [3.922, 1.688, 18.173], [1.149, 6.962, 19.634], [7.485, 3.621, 23.349], [3.388, 8.875, 23.772], [6.192, 8.873, 23.717], [4.824, 8.874, 22.242], [7.822, 3.531, 17.793], [10.076, 8.872, 22.253], [3.388, 1.872, 23.771], [3.73, 9.19, 15.991], [3.704, 3.621, 21.954], [5.323, 0.166, 17.928], [8.714, 8.308, 16.668], [2.579, 7.641, 18.474], [3.709, 7.122, 21.962], [2.264, 2.185, 19.286], [4.824, 1.873, 22.242], [7.488, 0.12, 23.349], [0.944, 1.873, 23.73], [10.076, 1.872, 22.254], [2.238, 3.62, 23.352], [6.483, 0.122, 19.614], [7.953, 0.102, 18.103], [8.957, 7.125, 21.957], [6.188, 5.372, 23.72], [2.238, 7.121, 23.353], [6.235, 7.12, 21.761], [0.987, 7.124, 21.768], [5.121, 5.383, 20.108], [3.708, 0.124, 21.955], [2.203, 5.211, 19.456], [5.084, 1.778, 20.1], [2.242, 0.121, 23.354], [2.88, 10.349, 18.768], [6.245, 7.134, 19.658], [10.387, 3.634, 18.045], [10.3, 1.869, 20.103], [7.519, 5.548, 19.305], [0.94, 5.376, 23.721], [5.344, 7.321, 17.897], [8.63, 5.374, 23.772], [4.822, 5.371, 22.244], [6.367, 3.633, 19.509], [6.192, 1.874, 23.716], [5.104, 8.922, 20.081], [10.198, 7.03, 18.258], [9.819, 7.268, 15.187], [7.684, 8.646, 19.664], [8.961, 0.121, 21.963], [0.986, 0.12, 21.773], [6.236, 0.121, 21.763], [9.235, 8.966, 18.408], [10.072, 5.375, 22.248], [2.882, 7.831, 14.216], [9.184, 1.74, 16.231], [1.115, 6.662, 15.237], [3.802, 5.48, 17.803], [4.562, 0.584, 14.551], [10.364, 3.745, 14.599], [8.784, 5.618, 16.168], [0.902, 4.719, 13.021], [7.935, 10.229, 15.507], [9.876, 9.459, 12.245], [9.682, 6.588, 13.127], [5.015, 3.43, 18.074], [1.085, 1.809, 15.284], [3.276, 1.837, 16.346], [7.178, 2.85, 11.298], [1.611, 8.422, 12.332], [8.452, 3.536, 15.323]]}, "structure_after_r2SCAN": {"cell_angstrom": [10.5, 10.5, 29.0], "elements": "O O O O Si O Si O O O O O Si O O Si Si Si O Si Si O O O Si O Si O O Si O O O Si O O O O O Si Si O O Si O O O O O Si Si O O O O O O Si Si O Si O O O Si Si O O Si O O Si O O Hf Hf O O O O O O O O O Hf Hf O Hf O Hf Hf Hf Hf O O Hf O Hf O O O O O O O O Hf Hf O Hf Hf Hf O O O Hf O O O O O O Hf O Hf O O O O O O Hf Hf O O O Hf O O O O Hf Hf Sr O O Sr Sr O O Ho Sr Sr O O Sr O O O Ho", "tags": "10110000110111101011100100001110110111110001000101110100000011100101001011211212112221121211122221221211121222221122222121121111121221211112221211111111111111111", "positions_angstrom": [[1.956, 6.668, 10.29], [8.443, 6.073, 7.766], [5.385, 6.902, 12.997], [5.291, 9.001, 11.534], [9.724, 2.888, 8.247], [2.887, 0.908, 7.951], [4.263, 3.494, 6.919], [10.034, 6.24, 5.756], [0.716, 9.123, 10.09], [0.704, 1.126, 11.585], [4.219, 4.968, 6.252], [9.265, 6.41, 10.429], [3.561, 1.76, 9.201], [7.709, 7.842, 12.015], [3.27, 8.599, 9.887], [7.697, 0.242, 5.777], [9.949, 2.117, 11.16], [8.454, 5.959, 6.132], [6.144, 0.762, 12.014], [4.529, 5.808, 12.076], [8.649, 6.497, 11.947], [3.634, 6.554, 8.114], [2.22, 6.694, 5.95], [7.2, 2.165, 13.945], [1.938, 1.7, 6.865], [7.77, 4.581, 5.542], [6.352, 8.117, 6.036], [4.83, 7.526, 5.892], [7.345, 4.866, 9.733], [5.642, 10.376, 10.736], [8.836, 1.191, 12.067], [3.028, 2.708, 6.163], [8.917, 8.803, 8.93], [8.806, 5.426, 9.201], [8.655, 2.882, 7.059], [9.474, 1.949, 9.581], [6.472, 9.208, 13.922], [5.381, 4.445, 11.821], [2.71, 2.157, 10.493], [7.344, 1.765, 12.403], [7.491, 9.409, 8.42], [9.236, 10.458, 5.333], [0.541, 7.594, 7.85], [2.257, 1.634, 11.988], [6.641, 9.567, 5.304], [3.904, 3.24, 8.511], [10.012, 4.357, 8.882], [6.865, 9.94, 9.786], [6.643, 8.289, 7.619], [3.436, 6.976, 9.617], [6.877, 4.381, 11.215], [3.097, 0.475, 12.681], [7.672, 0.173, 7.411], [2.142, 2.863, 13.017], [0.144, 10.117, 7.618], [0.609, 8.67, 5.449], [5.844, 3.1, 6.748], [0.024, 8.908, 8.698], [0.727, 7.261, 6.25], [7.322, 1.73, 5.224], [1.923, 8.262, 10.786], [3.138, 5.654, 12.8], [4.585, 6.37, 10.54], [1.306, 0.767, 5.693], [0.179, 10.134, 5.988], [6.235, 8.277, 12.67], [0.671, 2.4, 7.666], [10.178, 3.61, 11.618], [3.73, 6.478, 6.516], [7.495, 7.1, 5.49], [4.722, 0.776, 9.771], [7.357, 3.101, 6.131], [7.749, 5.211, 12.312], [10.89, 0.172, 17.811], [7.921, 7.122, 23.059], [1.433, 3.676, 19.42], [10.64, 5.324, 19.845], [9.069, 1.872, 23.487], [10.079, 9.137, 14.446], [9.395, 3.623, 21.674], [7.958, 1.953, 19.527], [0.619, 8.903, 19.776], [3.819, 5.368, 23.485], [1.421, 3.619, 21.481], [1.382, 8.871, 23.44], [1.606, 0.306, 19.369], [9.403, 1.865, 18.047], [9.07, 8.87, 23.487], [9.493, 5.251, 17.875], [6.67, 3.624, 21.475], [4.449, 8.928, 17.61], [4.311, 1.697, 17.921], [1.563, 6.959, 19.328], [7.922, 3.622, 23.061], [3.825, 8.875, 23.484], [6.629, 8.873, 23.428], [5.261, 8.874, 21.954], [8.202, 3.546, 17.579], [10.513, 8.872, 21.965], [3.824, 1.872, 23.483], [4.021, 9.231, 15.775], [4.14, 3.622, 21.666], [5.736, 0.19, 17.618], [8.889, 8.255, 16.556], [2.998, 7.64, 18.194], [4.145, 7.122, 21.674], [2.67, 2.173, 19.048], [5.26, 1.874, 21.954], [7.924, 0.12, 23.06], [1.38, 1.873, 23.442], [10.512, 1.873, 21.966], [2.674, 3.62, 23.064], [6.864, 0.133, 19.354], [8.356, 0.095, 17.927], [9.394, 7.125, 21.669], [6.624, 5.373, 23.431], [2.674, 7.122, 23.065], [6.671, 7.12, 21.473], [1.423, 7.125, 21.48], [5.528, 5.392, 19.813], [4.144, 0.125, 21.667], [2.601, 5.201, 19.087], [5.485, 1.782, 19.817], [2.679, 0.121, 23.066], [3.301, 10.353, 18.531], [6.661, 7.138, 19.371], [10.774, 3.604, 17.765], [10.709, 1.87, 19.828], [7.944, 5.562, 19.078], [1.377, 5.376, 23.432], [5.759, 7.335, 17.61], [9.067, 5.375, 23.484], [5.258, 5.371, 21.956], [6.763, 3.655, 19.236], [6.628, 1.875, 23.428], [5.515, 8.931, 19.788], [10.625, 7.032, 17.931], [10.024, 7.248, 15.077], [8.102, 8.638, 19.462], [9.397, 0.122, 21.675], [1.423, 0.121, 21.485], [6.672, 0.121, 21.474], [9.612, 8.958, 18.193], [10.508, 5.375, 21.96], [3.004, 7.867, 14.12], [9.391, 1.723, 16.02], [1.299, 6.562, 15.05], [4.225, 5.485, 17.449], [4.758, 0.652, 14.357], [10.52, 3.762, 14.519], [9.0, 5.613, 15.987], [1.034, 4.736, 12.98], [8.096, 10.21, 15.443], [9.936, 9.468, 12.209], [9.81, 6.6, 13.043], [5.42, 3.432, 17.795], [1.271, 1.852, 15.212], [3.553, 1.897, 16.151], [7.256, 2.852, 11.229], [1.682, 8.472, 12.305], [8.61, 3.527, 15.2]]}, "notes_on_the_results": {"known_limit": "Where our DFT code holds a lanthanide's 4f shell in the core, it uses pslibrary's PAW files with an added f projector. That projector was set by agreement with VASP, so a repeat in VASP isn't wholly independent. "}, "run_times": ["melt and quench of 2 cells with the learned potential PET-MAD, 64 runs (161 atoms): 2,515 to 6,656 s each on 4 vCPUs (AMD EPYC, Intel Xeon).", "r²SCAN relaxation in our DFT code, 128 runs (161 atoms): 128 to 1,848 s each on 16 vCPUs (AMD EPYC, Intel Xeon).", "HSE06 single point in our DFT code, 4 runs (161 atoms): 502 to 836 s each on 16 vCPUs (AMD EPYC, Intel Xeon)."]}